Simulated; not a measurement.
{"material": "amorphous SiO₂/largely crystalline HfO₂ with an oxide layer of Ba", "family": "dipole layers between amorphous silica and largely crystalline hafnia", "design": {"dopant": "Ba", "codopant": null, "share": 50}, "added_cations_1e14_per_cm2": {"Ba": 7.26}, "method": "Learned potentials made this structure. NEP89 quenched the two films, and PET-MAD relaxed them, and then, with every mass set to 25 u, melted the middle of the stack at 5000 K, held it at 3200 K for 4.5 ps, cooled it to 1400 K in 9 ps and then to 100 K, and relaxed it. r²SCAN at 500 eV (PAW, Γ point, dipole correction) then relaxed it for up to 12 steps, towards 0.12 eV/Å. Atoms tagged 0 stayed where the potentials put them, and those tagged 2 moved as one body. The undoped stacks' and crystalline oxides' values were calculated beforehand in the DFT code, with the same PAW files. A threshold shift is the vacuum step of a blank, which is the same stack with a layer of HfO₂, less this stack's.", "check_against_measurements": "This method missed its check: for six elements, differences between mean shifts were 0.32 V off, where 0.25 was allowed and predicting no change gives 0.44. That supports a large change's direction, and not its size. The other quantities are unchecked. No measured shift was compared for Ba.", "limits": "There is no silicon channel, gate metal or fixed charge, and the layer was put at the interface by hand. The potentials have no explicit long-range electrostatics. PET-MAD's energies favour large dipoles more than r²SCAN's do, so it probably exaggerates differences between layers. The slab's free faces can set its gap. The melt's height is fixed by an assumed volume for each oxide, which the added thickness mostly repeats.", "note": "This is one small glass. Its step scatters from glass to glass by 0.6 to 1.2 V, depending on the layer, so only the mean of many is a prediction. A state's shares are as the DFT code divides it among the atoms, and another division would give other shares.", "zero_of_the_shifts": "The blank only adds HfO₂ to HfO₂, which should shift nothing, yet its vacuum step lies 0.26 ± 0.05 V from that of the stack with no layer, for an unknown cause. So the zero of these shifts is unsure by about that much, and those from the blank were mostly more negative than the measured ones.", "threshold_shift_of_all_cells_V": {"mean": -1.329, "standard_error": 0.079, "cells": 126, "mean_from_the_stack_with_no_layer": -1.066}, "r2SCAN": {"vacuum_step_hafnia_less_silica_eV": -0.755, "slab_gap_eV": 4.347, "highest_filled_state_shares": {"O": 0.95, "Si": 0.03, "Hf": 0.0, "Ba": 0.02}, "lowest_empty_state_shares": {"O": 0.39, "Si": 0.0, "Hf": 0.61, "Ba": 0.0}, "threshold_shift_V": -0.261, "largest_force_left_eV_per_angstrom": 0.087, "dopants": {"Ba": {"effective_coordination_number": 5.68, "oxygen_bond_angstrom": 2.701, "share_of_its_oxygens_on_Si": 0.62, "share_of_its_oxygens_on_Hf": 0.5}}, "Si_O_Si_bridges": 40, "oxygens_on_one_Si": 16, "O_O_bonds": 0}, "structure_from_the_learned_potentials": {"cell_angstrom": [10.5, 10.5, 30.0], "elements": "O Si O O O Si Si Si Si O O Si O O O O Si O O O O O O Si O Si O O O O O Si O O O O Si O O Si O O Si O Si Si O O O Si Si Si Si O Si Si O Si O O O Si Si O O O O O O O O O O Hf O O O Hf Hf Hf O O O Hf O O O O Hf Hf Hf Hf O Hf Hf O O O O O Hf Hf O O O Hf Hf Hf O O O O O O O Hf O O O O O O O Hf O O Hf Hf Hf O O Hf O O O O Hf O O O O O O Hf O O Ba Ba O O O O Ba O O Ba Ba Ba Ba Ba", "tags": "1001110111111100000110001101011101111010101110000101000111010000011100012222111221212111111121221122212122212222111211122112121221112211221122121111111111111111", "positions_angstrom": [[5.058, 8.419, 11.958], [4.524, 10.298, 6.011], [1.972, 4.996, 6.557], [3.498, 10.487, 10.106], [3.584, 6.396, 10.908], [5.361, 0.726, 16.27], [3.104, 3.962, 7.128], [1.874, 3.707, 12.424], [6.175, 8.874, 10.86], [0.886, 8.468, 10.517], [9.296, 1.634, 14.817], [4.316, 6.985, 12.299], [8.495, 1.36, 12.361], [1.977, 2.12, 12.286], [4.598, 0.019, 7.649], [3.506, 0.895, 5.348], [0.924, 6.164, 7.023], [7.426, 4.479, 6.405], [9.435, 8.549, 8.721], [1.929, 4.386, 10.9], [7.399, 7.857, 10.962], [1.912, 10.171, 6.953], [0.801, 6.593, 8.592], [9.848, 1.529, 6.356], [3.332, 4.141, 13.204], [1.231, 7.673, 16.364], [3.828, 8.836, 5.787], [5.504, 0.233, 14.658], [4.62, 3.964, 6.46], [5.666, 2.25, 16.593], [7.376, 2.512, 10.263], [10.473, 7.584, 9.585], [3.237, 8.404, 8.306], [1.426, 9.263, 16.116], [8.08, 9.876, 14.2], [5.828, 3.114, 13.043], [6.73, 9.65, 15.017], [7.57, 10.186, 7.605], [10.425, 10.184, 13.05], [2.565, 8.672, 6.832], [8.559, 6.335, 12.895], [9.697, 3.078, 6.762], [9.223, 0.5, 13.684], [5.369, 5.784, 12.711], [7.77, 1.079, 10.952], [2.15, 1.126, 6.231], [9.974, 0.565, 7.669], [9.91, 5.659, 6.639], [6.497, 2.114, 6.992], [3.325, 4.88, 10.219], [7.138, 0.727, 6.421], [8.191, 6.478, 11.366], [8.919, 4.444, 7.11], [8.658, 4.427, 8.729], [4.135, 9.626, 8.934], [7.352, 4.052, 9.641], [5.524, 8.874, 9.407], [4.85, 4.233, 12.524], [6.092, 4.233, 8.607], [6.274, 8.124, 14.963], [2.488, 2.455, 7.127], [8.942, 10.105, 8.487], [6.124, 3.7, 7.063], [1.508, 7.546, 6.349], [8.492, 1.073, 5.576], [7.388, 5.112, 10.858], [8.804, 0.324, 9.94], [9.568, 6.582, 10.502], [3.309, 4.565, 8.593], [6.03, 0.002, 5.475], [0.724, 1.404, 5.499], [4.52, 3.982, 10.911], [3.534, 2.704, 22.834], [5.284, 3.82, 23.115], [0.038, 5.231, 22.633], [5.278, 5.191, 24.584], [1.854, 4.111, 20.89], [6.831, 5.37, 20.306], [6.87, 2.203, 20.541], [7.037, 1.238, 24.225], [7.035, 10.481, 22.643], [8.382, 1.09, 19.866], [1.783, 10.441, 24.597], [2.09, 0.025, 17.529], [7.032, 7.955, 22.826], [5.389, 1.001, 20.223], [2.771, 6.605, 19.697], [5.374, 3.741, 21.044], [4.508, 7.508, 19.224], [3.663, 10.402, 20.504], [5.815, 4.133, 17.277], [10.41, 4.749, 20.424], [3.523, 5.231, 22.633], [10.255, 0.27, 20.548], [8.788, 3.819, 23.118], [8.781, 5.194, 24.585], [2.684, 1.092, 19.288], [3.4, 3.819, 18.668], [8.79, 10.442, 24.595], [5.285, 10.442, 24.598], [5.282, 9.072, 23.125], [1.695, 2.828, 18.921], [3.531, 10.48, 22.641], [5.016, 8.926, 20.668], [0.037, 2.704, 22.836], [3.528, 6.482, 24.219], [1.785, 3.822, 23.122], [1.196, 7.996, 19.589], [0.036, 10.482, 22.637], [0.031, 7.956, 22.829], [5.288, 2.384, 24.644], [1.777, 7.635, 24.648], [0.016, 6.655, 20.335], [7.752, 6.678, 19.275], [6.742, 10.279, 16.608], [3.536, 1.235, 24.225], [3.945, 0.244, 16.786], [8.56, 4.053, 20.981], [5.191, 6.408, 20.91], [1.787, 2.384, 24.652], [5.282, 7.632, 24.647], [0.503, 7.466, 17.799], [0.422, 9.936, 18.835], [7.03, 6.485, 24.214], [5.273, 5.475, 18.773], [7.027, 5.23, 22.629], [3.75, 4.888, 20.373], [8.783, 9.072, 23.121], [0.037, 1.233, 24.225], [0.236, 4.253, 18.5], [3.494, 7.282, 13.662], [4.562, 7.125, 15.623], [7.039, 2.705, 22.831], [8.778, 7.634, 24.646], [6.93, 3.475, 18.996], [3.069, 9.055, 18.866], [1.78, 9.072, 23.122], [3.53, 7.955, 22.834], [0.307, 6.808, 15.371], [1.306, 1.87, 17.175], [1.781, 5.192, 24.595], [8.786, 2.385, 24.652], [9.043, 9.245, 21.041], [0.03, 6.486, 24.218], [0.734, 4.34, 13.345], [0.288, 2.161, 20.2], [8.261, 3.872, 13.694], [0.504, 7.503, 12.92], [4.795, 5.216, 15.878], [1.72, 9.444, 21.047], [2.707, 6.979, 16.38], [7.555, 4.459, 16.445], [8.529, 6.746, 16.762], [5.24, 7.79, 17.406], [6.574, 10.469, 11.202], [0.986, 0.477, 10.67], [8.983, 2.26, 17.345], [1.985, 4.489, 15.637], [7.269, 9.294, 19.393], [4.269, 0.983, 12.424]]}, "structure_after_r2SCAN": {"cell_angstrom": [10.5, 10.5, 30.0], "elements": "O Si O O O Si Si Si Si O O Si O O O O Si O O O O O O Si O Si O O O O O Si O O O O Si O O Si O O Si O Si Si O O O Si Si Si Si O Si Si O Si O O O Si Si O O O O O O O O O O Hf O O O Hf Hf Hf O O O Hf O O O O Hf Hf Hf Hf O Hf Hf O O O O O Hf Hf O O O Hf Hf Hf O O O O O O O Hf O O O O O O O Hf O O Hf Hf Hf O O Hf O O O O Hf O O O O O O Hf O O Ba Ba O O O O Ba O O Ba Ba Ba Ba Ba", "tags": "1001110111111100000110001101011101111010101110000101000111010000011100012222111221212111111121221122212122212222111211122112121221112211221122121111111111111111", "positions_angstrom": [[5.029, 8.421, 11.918], [4.524, 10.298, 6.011], [1.972, 4.996, 6.557], [3.495, 10.492, 10.09], [3.563, 6.415, 10.844], [5.207, 0.506, 16.044], [3.104, 3.962, 7.128], [1.841, 3.659, 12.349], [6.157, 8.868, 10.836], [0.909, 8.458, 10.495], [9.272, 1.541, 14.741], [4.266, 6.999, 12.235], [8.444, 1.339, 12.324], [1.967, 2.079, 12.168], [4.598, 0.019, 7.649], [3.506, 0.895, 5.348], [0.924, 6.164, 7.023], [7.426, 4.479, 6.405], [9.435, 8.549, 8.721], [1.911, 4.392, 10.857], [7.389, 7.864, 10.951], [1.912, 10.171, 6.953], [0.801, 6.593, 8.592], [9.848, 1.529, 6.356], [3.288, 4.098, 13.149], [1.158, 7.396, 16.196], [3.828, 8.836, 5.787], [5.438, 0.034, 14.439], [4.62, 3.964, 6.46], [5.396, 2.052, 16.343], [7.359, 2.52, 10.244], [10.474, 7.582, 9.582], [3.237, 8.404, 8.306], [1.262, 8.981, 15.858], [8.05, 9.782, 14.073], [5.827, 3.14, 13.014], [6.683, 9.496, 14.844], [7.57, 10.186, 7.605], [10.386, 10.16, 12.923], [2.565, 8.672, 6.832], [8.547, 6.354, 12.897], [9.697, 3.078, 6.762], [9.179, 0.436, 13.594], [5.303, 5.806, 12.698], [7.735, 1.078, 10.914], [2.15, 1.126, 6.231], [9.974, 0.565, 7.669], [9.91, 5.659, 6.639], [6.497, 2.114, 6.992], [3.314, 4.89, 10.202], [7.138, 0.727, 6.421], [8.186, 6.493, 11.37], [8.919, 4.444, 7.11], [8.658, 4.427, 8.729], [4.135, 9.626, 8.934], [7.348, 4.063, 9.638], [5.517, 8.855, 9.379], [4.823, 4.244, 12.517], [6.092, 4.233, 8.607], [6.259, 7.96, 14.803], [2.488, 2.455, 7.127], [8.942, 10.105, 8.487], [6.124, 3.7, 7.063], [1.508, 7.546, 6.349], [8.492, 1.073, 5.576], [7.387, 5.123, 10.855], [8.786, 0.332, 9.922], [9.563, 6.597, 10.503], [3.309, 4.565, 8.593], [6.03, 0.002, 5.475], [0.724, 1.404, 5.499], [4.51, 4.003, 10.898], [3.385, 2.425, 22.565], [5.135, 3.542, 22.846], [-0.112, 4.952, 22.365], [5.128, 4.912, 24.315], [1.715, 3.81, 20.623], [6.701, 5.093, 20.057], [6.707, 1.932, 20.291], [6.888, 0.958, 23.956], [6.886, 10.202, 22.374], [8.225, 0.82, 19.654], [1.634, 10.162, 24.328], [1.938, -0.247, 17.284], [6.882, 7.676, 22.557], [5.254, 0.71, 19.944], [2.624, 6.341, 19.471], [5.216, 3.462, 20.778], [4.37, 7.244, 18.998], [3.526, 10.121, 20.247], [5.713, 3.911, 17.02], [10.269, 4.455, 20.164], [3.373, 4.952, 22.365], [10.115, 0.0, 20.288], [8.639, 3.54, 22.849], [8.632, 4.915, 24.316], [2.566, 0.838, 19.043], [3.238, 3.59, 18.373], [8.64, 10.163, 24.326], [5.136, 10.163, 24.329], [5.133, 8.793, 22.856], [1.574, 2.548, 18.674], [3.382, 10.201, 22.372], [4.879, 8.651, 20.444], [-0.112, 2.425, 22.567], [3.379, 6.204, 23.95], [1.636, 3.543, 22.853], [1.054, 7.711, 19.39], [-0.113, 10.203, 22.368], [-0.119, 7.677, 22.56], [5.139, 2.105, 24.376], [1.628, 7.356, 24.38], [-0.122, 6.356, 20.092], [7.626, 6.391, 19.032], [6.625, 10.138, 16.43], [3.386, 0.956, 23.956], [3.798, -0.064, 16.495], [8.407, 3.772, 20.709], [5.046, 6.134, 20.657], [1.638, 2.105, 24.383], [5.133, 7.353, 24.378], [0.379, 7.22, 17.6], [0.294, 9.678, 18.577], [6.88, 6.206, 23.945], [5.124, 5.216, 18.532], [6.878, 4.951, 22.361], [3.609, 4.618, 20.103], [8.633, 8.793, 22.852], [-0.113, 0.954, 23.956], [0.12, 4.005, 18.231], [3.401, 7.293, 13.568], [4.507, 6.986, 15.464], [6.889, 2.426, 22.562], [8.629, 7.355, 24.377], [6.768, 3.196, 18.739], [2.941, 8.8, 18.626], [1.631, 8.793, 22.853], [3.381, 7.676, 22.566], [0.296, 6.454, 15.218], [1.206, 1.598, 16.925], [1.632, 4.913, 24.327], [8.636, 2.106, 24.383], [8.929, 8.954, 20.756], [-0.119, 6.207, 23.95], [0.66, 4.202, 13.264], [0.101, 1.905, 19.897], [8.335, 3.826, 13.598], [0.502, 7.561, 12.907], [4.741, 5.08, 15.663], [1.572, 9.189, 20.79], [2.674, 6.795, 16.297], [7.47, 4.23, 16.239], [8.44, 6.536, 16.544], [5.221, 7.612, 17.238], [6.543, 10.47, 11.144], [0.966, 0.463, 10.589], [8.892, 2.053, 17.22], [1.924, 4.265, 15.575], [7.111, 9.042, 19.165], [4.282, 1.058, 12.324]]}, "run_times": ["melt and quench of 2 cells with the learned potential PET-MAD, 64 runs (160 atoms): 2,282 to 7,462 s each on 4 vCPUs (AMD EPYC, Intel Xeon).", "r²SCAN relaxation, 126 runs (160 atoms): 100 to 864 s each on 16 vCPUs (AMD EPYC, Intel Xeon).", "HSE06 single point, 4 runs (160 atoms): 441 to 710 s each on 16 vCPUs (AMD EPYC, Intel Xeon)."]}